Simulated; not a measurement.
{"molecule": "W(O)H2", "what": "The cross section and rate for the ionisation of dihydridooxotungsten by electrons, with its polarisability, in the gas", "formula": "H2OW", "about": "Each species is calculated as one molecule in vacuum, in its lowest form found. Molecules are chosen to fill series, and some have never been made.", "series": ["The ions of M(O)H2, in the gas", "The ions of W(O)X2, in the gas", "The ions of WOₙH2, in the gas", "The ions of W(O)Hₙ, in the gas"], "method": {"structure": "The lowest form found of the neutral, a triplet, from starts that the learned potential OrbMol-v2 proposed. It was relaxed in ωB97X-D3(BJ), in PySCF.", "cross_section": "The binary-encounter-Bethe (BEB) model of Kim and Rudd (Phys. Rev. A 50, 3954), a formula with no fitted constant, on the binding and kinetic energies of Hartree–Fock orbitals from PySCF 2.15.1. Those are in def2-TZVP. The level with the largest share (100%) of the orbital that ωB97X-D3(BJ)'s ion lacks is moved to ωB97M-V's vertical ionisation energy, as is any that lies above that, and the others keep Hartree–Fock's energies, which are often too deep. The rates depend strongly on those levels, so they're rougher than the peak. It's the total over all the ions that a collision gives, but leaves out excitation followed by autoionisation. Orbitals of like energies are listed together. Atoms beyond Ne have that basis uncontracted, and SBKJC core potentials, after Huo and Kim (Chem. Phys. Lett. 319, 576). Ionisation from those cores is left out.", "on_G₀W₀'s_levels": "The same sum, on ωB97X-D3(BJ)'s orbitals in that basis, with their binding energies from PySCF's G₀W₀ (density-fitted, by analytic continuation), and with no level moved. Each estimates a band of the photoelectron spectrum, without spin–orbit coupling, though beyond about 20 eV a real band often breaks up into satellites. Levels that DFT puts deeper than 40 eV only keep DFT's energies, and are marked so. A level's make-up is Löwdin's, in the free atoms' orbitals. Each spin has levels of its own, which only roughly stand for the ion's multiplets.", "dipole_and_polarisability": "ωB97M-V without its VV10 term, in PySCF, with all electrons in x2c-TZVPPall and diffuse functions. The polarisability is the electronic part alone, from the dipole in small static fields."}, "checks_against_measurements": ["On 1 measured peak cross section of a transition metal's compound, BEB on Hartree–Fock's levels is off by 0.30 Å² (2.0%), but that is too few to judge. BEB on G₀W₀'s levels is off by 9.7%.", "The rates, and the cross sections away from the peak, aren't checked.", "On 23 measured first photoelectron bands of transition metals' compounds (mostly closed shells), G₀W₀ is off by a mean of 0.25 eV (2.6%) and at most 0.7 eV, which passes the limit of 5% that was set beforehand. Their deeper levels aren't checked.", "On 16 measured polarisabilities (of hydrides, halides, three metallocenes and OsO4), ωB97M-V is off by a mean of 0.31 Å³ (3.6%), which passes the limit of 6% that was set beforehand, as do its trends. It had no case like this one, so this counts as unchecked."], "vertical_ionisation_energy_eV": {"ωB97M-V": 9.56, "PBE0-D3(BJ)": 9.6, "r²SCAN-D4": 9.55, "B2GP-PLYP-D3(BJ)": 9.43, "CCSD(T)": 9.48}, "Hartree–Fock_orbitals_[binding_eV,kinetic_eV,electrons]": [[10.9, 36.0, 1], [11.5, 45.7, 1, "moved to the ionisation energy"], [11.6, 27.7, 1], [12.0, 23.6, 1], [13.6, 18.5, 1], [13.6, 47.5, 1], [14.0, 21.9, 1], [14.9, 45.6, 1], [15.4, 53.8, 1], [15.4, 60.6, 2], [15.8, 65.7, 1], [33.1, 81.0, 1], [34.7, 84.2, 1], [52.7, 51.0, 2], [55.3, 49.3, 1], [57.0, 49.3, 3], [94.2, 36.9, 1], [96.5, 36.3, 1], [560.3, 794.6, 2]], "BEB_cross_section_Å²": {"10 eV": 0.0249, "12 eV": 0.22, "15 eV": 0.973, "20 eV": 2.67, "30 eV": 4.85, "50 eV": 6.45, "70 eV": 6.82, "100 eV": 6.69, "200 eV": 5.43, "500 eV": 3.26, "1000 eV": 2.0}, "its_peak": {"eV": 76, "Å²": 6.83}, "BEB_rate_coefficient_for_Maxwellian_electrons_m³_per_s": {"kT = 2 eV": {"value": 1.6e-16, "with_the_methods'_highest_and_lowest_ionisation_energies": [1.5e-16, 1.6e-16]}, "kT = 3 eV": {"value": 1.4e-15, "with_the_methods'_highest_and_lowest_ionisation_energies": [1.4e-15, 1.4e-15]}, "kT = 5 eV": {"value": 9.3e-15, "with_the_methods'_highest_and_lowest_ionisation_energies": [9.2e-15, 9.4e-15]}, "kT = 10 eV": {"value": 4.8e-14, "with_the_methods'_highest_and_lowest_ionisation_energies": [4.8e-14, 4.9e-14]}}, "on_G₀W₀'s_levels": {"G₀W₀_levels_[binding_eV,kinetic_eV,electrons,make-up]": [[9.4, 44.3, 1, "99% W 5d"], [9.7, 35.8, 1, "70% W 5d, 25% W 6s"], [11.1, 27.8, 2, "67% H 1s, 22% O 2p"], [12.7, 19.9, 1, "55% H 1s, 22% W 6s"], [13.1, 21.1, 1, "51% H 1s, 25% W 5d"], [13.6, 53.5, 3, "70% O 2p, 27% W 5d"], [13.9, 48.9, 1, "55% O 2p, 37% W 5d"], [13.9, 64.8, 2, "72% O 2p"], [28.8, 84.1, 2, "81% O 2s"], [48.6, 50.6, 2, "99% W 5p", "DFT's"], [50.6, 49.6, 4, "96% W 5p", "DFT's"], [85.6, 37.2, 2, "97% W 5s", "DFT's"], [524.0, 793.9, 2, "100% O 1s", "DFT's"]], "BEB_cross_section_Å²": {"10 eV": 0.0585, "12 eV": 0.431, "15 eV": 1.48, "20 eV": 3.42, "30 eV": 5.73, "50 eV": 7.39, "70 eV": 7.74, "100 eV": 7.54, "200 eV": 6.06, "500 eV": 3.61, "1000 eV": 2.21}, "its_peak": {"eV": 73, "Å²": 7.75}, "BEB_rate_coefficient_for_Maxwellian_electrons_m³_per_s": {"kT = 2 eV": 2.4e-16, "kT = 3 eV": 1.9e-15, "kT = 5 eV": 1.2e-14, "kT = 10 eV": 5.9e-14}, "agreement": "Its first level, at 9.39 eV, is 3% below ωB97M-V's vertical ionisation energy without its spin–orbit shift. Its peak is 13% above that on Hartree–Fock's levels, and its rate at kT = 3 eV is 43% above theirs."}, "in_ωB97M-V": {"dipole_moment_D": 1.85, "mean_polarisability_Å³": 7.11}, "atoms_in_ωB97X-D3(BJ)_Å": "W 0.000 0.000 0.000; O -0.325 -0.111 -1.637; H 1.253 1.133 0.474; H -0.948 -1.029 1.059", "run_times": ["ωB97X-D3(BJ) relaxations of a neutral species, with its vibrations, and its single points in four functionals and with spin–orbit coupling, and its ions at that structure, its Hartree–Fock orbitals and its dipole in small fields, in PySCF (4 atoms): 349 s on 4 vCPUs (Intel Xeon).", "ωB97X-D3(BJ) single points of a neutral and its cation, with the neutral's Hartree–Fock orbitals and G0W0 levels, in PySCF (4 atoms): 23 s on 4 vCPUs (Intel Xeon)."]}